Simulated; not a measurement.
{"formula": "Ba3CaTi2O8", "space_group": "P-3m1", "property": "spin–orbit splittings at the band edges", "method": {"name": "r²SCAN with spin–orbit coupling", "program": "dft", "known_error": "In our tests on 11 semiconductors with no atom heavier than tellurium, r²SCAN's split-off energies were typically 5% under the measured ones (in Carrier and Wei, arXiv:cond-mat/0403409), while its gaps are usually too narrow, and its spin splittings have had only one test against measurement (Sakano et al., arXiv:1205.3005)."}, "notes": ["The bands, and so the gap, were made self-consistent with spin–orbit coupling, with no atom moved.", "The crystal has an inversion, which with time reversal keeps every level twofold, so no band's spins are split.", "Coordinates of k are in the reciprocal axes of the conventional cell.", "The remaining notes are on the crystal's structure and ground state.", "In a wide-gap oxide of Ti, V, Nb, Ta, Mo or W, the gap in r²SCAN is typically 0 to 15% below the measured edge of absorption, by our tests."], "structure": {"cell": {"a": 5.973, "c": 7.56}, "sites": [["Ba", "1a", 0, 0, 0], ["Ba", "2d", "1/3", "2/3", 0.3462], ["Ca", "1b", 0, 0, 0.5], ["Ti", "2d", "1/3", "2/3", 0.79], ["O", "2d", "1/3", "2/3", 0.0252], ["O", "6i", 0.1717, 0.8283, 0.6937]], "relaxed_in": "r²SCAN", "starting_structure": "a calculated one from the Alexandria database"}, "values": {"r²SCAN_gap_without_the_coupling_eV": 5.06, "r²SCAN_gap_with_the_coupling_eV": 5.06, "valence_top_at": "near k = (0.42, 0, 0.08)", "conduction_bottom_at": "Γ", "valence_spin_splitting_meV": 0, "valence_spin_splitting_coefficient_α_eV_Å": 0, "conduction_spin_splitting_meV": 0, "conduction_spin_splitting_coefficient_α_eV_Å": 0}, "ground_state": {"method": "r²SCAN", "program": "dft", "energy_above_hull_meV_per_atom": 9, "magnetic_order": "none"}, "notes_on_the_results": {"notes": ["Without the coupling, the conduction edge at Γ has three levels within 27 meV. With it, the second pair of levels there lies 31 meV higher than the first, and the third 34 meV higher. The closest fit to one threefold level has a split-off energy of 10 meV. That doesn't count as a value, since unrelated levels can fit so small an energy by chance.", "Without the coupling, the valence edge isn't a threefold level that lies clear of the other bands, so it gets no split-off energy."]}, "run_times": {"this_property": ["r²SCAN+SOC single point with band energies (14 atoms, 36 k-points, with a search for the band edges over many further k-points): 18 s on 16 vCPUs (AMD EPYC)."]}}